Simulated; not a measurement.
{"formula": "Zr4MnZn3", "space_group": "P4/mmm", "property": "phonon-limited electrical resistivity", "method": {"name": "An attempt at harmonic phonons and their coupling to each spin's electrons by linear response in PBEsol, without spin–orbit coupling", "program": "dft", "known_error": "It leaves out magnons and disorder of the spins, and in our tests it gave 0.24 to 0.79 times the measured resistivities of seven magnets that are ordered at 300 K, and Fe's current a polarisation of 21%, against 77% measured in a film (arXiv:2412.20531)."}, "notes": ["It's in PBEsol since we don't run r²SCAN's linear response on magnets.", "The remaining notes are on the crystal's structure and ground state.", "r²SCAN can give a metal moments that are too large, or that the real one lacks, and can choose the wrong order."], "caution": "The crystal's structure or ground state is in some doubt; see the notes after the results.", "structure": {"cell": {"a": 3.313, "c": 13.476}, "sites": [["Zr", "2g", 0, 0, 0.1258], ["Zr", "2g", 0, 0, 0.3759], ["Mn", "1c", 0.5, 0.5, 0], ["Zn", "1d", 0.5, 0.5, 0.5], ["Zn", "2h", 0.5, 0.5, 0.2524]], "relaxed_in": "r²SCAN", "starting_structure": "a calculated one from the Alexandria database"}, "values": {"resistivity_300K_microohm_cm": null}, "ground_state": {"method": "r²SCAN", "program": "dft", "energy_above_hull_meV_per_atom": 39, "magnetic_order": "ferromagnetic", "kind_of_order_is_decided_in_this_method": false}, "notes_on_the_results": {"notes": ["No value is given. PBEsol loses its moments, so the response would be of another state than the ground state's. Either state may be the real one.", "The remaining notes are on the crystal's structure and ground state.", "The magnetic order is undecided, since the lowest states are too close to rank with confidence."]}, "run_times": {"this_property": ["PBEsol single point, 3 runs (8 atoms): from 12 s (64 k-points, spin-polarised) to 34 s (676 k-points, spin-polarised) on 4 vCPUs (Intel Xeon), summing to 59 s.", "PBEsol relaxation (8 atoms, 256 k-points, spin-polarised, 6 steps): 52 s on 4 vCPUs (Intel Xeon).", "Together these used 7.4 vCPU-minutes."]}}